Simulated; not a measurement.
{"formula": "Y4AuC2", "space_group": "Cmcm", "property": "Bader charges", "method": {"name": "r²SCAN, with Bader's analysis of the density", "program": "our DFT code", "known_error": "In our tests on over 100 crystals, our DFT code's and VASP's mean charges of an element differed by 0.01 e in the median, and by about 0.3 e at most, in perchlorates, where our DFT code's match a calculation with all the electrons."}, "notes": ["Sites are numbered by element in the order of the structure's list, and are given only where an element's atoms differ by 0.05 e or more.", "A Bader charge is not an oxidation state: in a salt it's usually smaller, and in an alloy it also counts how the atoms share the space.", "Our own script averages the atoms' charges, and gives any maximum of the density on a bond between two like atoms of a non-metal or metalloid to those atoms.", "Electrons between the atoms, as in an electride, count as an atom's unless the density has a maximum there.", "The values leave out spin–orbit coupling.", "The remaining notes are on the crystal's structure and ground state.", "r²SCAN can give a metal moments that are too large, or that the real one lacks, and can choose the wrong order."], "caution": "The crystal's structure or ground state is in some doubt; see the notes after the results.", "structure": {"cell": {"a": 3.694, "b": 12.224, "c": 12.95}, "sites": [["Y", "4a", 0, 0, 0], ["Y", "4c", 0, 0.4289, 0.25], ["Y", "8f", 0, 0.2644, 0.6041], ["Au", "4c", 0, 0.1129, 0.25], ["C", "8f", 0, 0.3645, 0.0616]], "relaxed_in": "r²SCAN", "starting_structure": "a calculated one from the Alexandria database"}, "values": {"mean_charges_e": {"Y": 1.65, "Au": -2.0, "C": -2.3}, "charges_of_unlike_sites_e": {"Y1": 1.83, "Y2": 1.45, "Y3": 1.66}, "mean_basin_volumes_Å3": {"Y": 16.6, "Au": 36.4, "C": 21.6}}, "ground_state": {"method": "r²SCAN", "program": "our DFT code", "energy_above_hull_meV_per_atom": 62, "magnetic_order": "antiferromagnetic", "kind_of_order_is_decided_in_this_method": false}, "notes_on_the_results": {"notes": ["The remaining notes are on the crystal's structure and ground state.", "The magnetic order is undecided, since the lowest states are too close to rank with confidence."]}, "run_times": {"this_property": ["Our DFT code, r²SCAN single point with Bader charges (28 atoms, 162 k-points, spin-polarised): 2.9 min on 16 vCPUs (AMD EPYC)."]}}